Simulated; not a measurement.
{"formula": "Ti2RuPd", "space_group": "P4/mmm", "property": "electric field gradients and quadrupole couplings", "method": {"name": "r²SCAN", "program": "our DFT code", "known_error": "In our tests on 74 crystals, 83 quadrupole couplings of various elements lay typically 10% from the measured ones, and within 25% four times in five, though small ones can be far off."}, "notes": ["The gradients are for atoms at rest. Vzz is the tensor's principal value of largest size. A coupling is the size of eQVzz/h, for the isotope's tabulated quadrupole moment Q (Stone, IAEA, INDC(NDS)-0833, 2021).", "The gradient at Pd is what is left of large parts that cancel. In our repeats of gradients over 0.3 × 10²¹ V/m² that passed our other checks, our DFT code's and VASP's sizes differed by over a quarter at 3 of 36 sites of Pd and 12 of 55 of Pt."], "caution": "Some of these results are doubtful; see the notes after them.", "values": {"sites": {"Ti": {"Vzz_1e21_V_per_m2": 1.25, "asymmetry": 0.61, "Vzz_axis": "at right angles to c", "isotope": "49Ti", "quadrupole_coupling_size_MHz": 7.45, "highest_NQR_line_MHz": 1.53}, "Ru": {"Vzz_1e21_V_per_m2": -3.68, "asymmetry": 0.0, "isotope": "101Ru", "quadrupole_coupling_size_MHz": 40.9, "highest_NQR_line_MHz": 12.3}, "Pd": {"Vzz_1e21_V_per_m2": 1.0, "asymmetry": 0.0, "isotope": "105Pd", "quadrupole_coupling_size_MHz": 16.0, "highest_NQR_line_MHz": 4.81}}}, "structure": {"cell": {"a": 4.382, "c": 3.121}, "sites": [["Ti", "2e", 0, 0.5, 0.5], ["Ru", "1a", 0, 0, 0], ["Pd", "1c", 0.5, 0.5, 0]], "relaxed_in": "r²SCAN", "starting_structure": "a calculated one from the Alexandria database"}, "ground_state": {"method": "r²SCAN", "program": "our DFT code", "energy_above_hull_meV_per_atom": 92, "magnetic_order": "none"}, "notes_on_the_results": {"notes": ["At Ru and Pd, a coarser mesh of k-points may change the gradient by up to a quarter, or by 0.04 × 10²¹ V/m² where it is small."]}, "run_times": {"this_property": ["Our DFT code, r²SCAN single point with electric field gradients (4 atoms, 16,200 k-points): 22 s on 16 vCPUs (Intel Xeon).", "Our DFT code, r²SCAN single point with electric field gradients (4 atoms, 6,084 k-points): 30 s on 4 vCPUs (Intel Xeon).", "Together these used 7.9 vCPU-minutes."]}}